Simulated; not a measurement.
{"formula": "Cu7PS6", "space_group": "P2_13", "property": "refractive index and optical absorption", "method": {"name": "r²SCAN by independent particles, moved to HSE06's gap, without excitons, local fields, phonons or spin–orbit coupling", "program": "dft", "known_error": "In our tests on 54 crystals with direct gaps over 1.2 eV, it missed the refractive index measured below the gap by 3% on average, while Abbe numbers were about a quarter too high, and absorption near the edge was often only half the measured."}, "notes": ["The onsets share the error of HSE06's gap. In our tests on 80 compounds of Cu or Ag, HSE06 missed the measured gap by 0.35 eV on average, and was usually too narrow.", "The remaining notes are on the crystal's structure and ground state.", "r²SCAN puts Cu's and Ag's filled d levels too high, so such a compound's gap is typically 0.6 to 1.1 eV too narrow, and can close."], "caution": "Some of these results are doubtful; see the notes after them.", "structure": {"cell": {"a": 9.614}, "sites": [["Cu", "4a", 0.1095, 0.1095, 0.1095], ["Cu", "12b", 0.0133, 0.3446, 0.3238], ["Cu", "12b", 0.0251, 0.7663, 0.7464], ["P", "4a", 0.4948, 0.4948, 0.4948], ["S", "4a", 0.2402, 0.2402, 0.2402], ["S", "4a", 0.6192, 0.6192, 0.6192], ["S", "4a", 0.9811, 0.9811, 0.9811], ["S", "12b", 0.1198, 0.6377, 0.1175]], "relaxed_in": "r²SCAN", "starting_structure": "a calculated one from the Materials Project"}, "values": {"refractive_index_at_long_wavelengths": 2.86, "electronic_permittivity": 8.18, "refractive_index_at_589_nm": 3.15, "abbe_number": null, "onset_of_direct_absorption_at_1_per_μm_eV": 2.5, "onset_above_band_gap_eV": 0.59, "onset_of_direct_absorption_at_10_per_μm_eV": 3.06, "direct_absorption_at_589_nm_per_μm": 0.06, "efficiency_of_an_ideal_solar_cell_0.5_μm_thick_by_direct_absorption_percent": 11.3}, "ground_state": {"method": "r²SCAN", "program": "dft", "energy_above_hull_meV_per_atom": 46, "magnetic_order": "none"}, "notes_on_the_results": {"notes": ["Every transition is moved up by 0.81 eV, which makes the least direct gap 1.91 eV, as in HSE06. That is also its band gap.", "The transition across r²SCAN's least direct gap, at Γ, is weak: its Kane energy 2|p|²/m is 0.04 eV, as a mean over polarisations. That is summed over the 3 transitions within about 0.03 eV of the lowest. The first transition at that point whose mean Kane energy is 1 eV or more lies 0.75 eV higher.", "Direct absorption that is under 1 per μm, but can still matter in a thick piece, begins at the least direct gap of 1.91 eV.", "Up to 9 eV, the mean ε₂, smoothed by 0.1 eV, has peaks of 11 at 4.6 eV and 8.1 at 8.4 eV.", "Light of 589 nm lies above the direct gap, so the index there is the real part of a complex one, which we haven't tested and which can change fast with the wavelength. The index rises by 0.3206 from 656 to 486 nm, for an Abbe number of 6.7, which doesn't count, since the crystal absorbs at or near those wavelengths.", "Sunlight (AM1.5G) offers 16.8 mA/cm² above the band gap of 1.91 eV, of which a film 500 nm thick on a mirror, with no reflection at its front, absorbs 7.7. With only the radiative loss of a perfect absorber with that gap, a film's efficiency would be 11.3%."]}, "run_times": {"this_property": ["HSE06 single point with band energies (56 atoms, 2×2×2 k-mesh, bands at 1 k-point): 87 s on 32 vCPUs (AMD EPYC).", "r²SCAN single point with independent-particle optics (56 atoms, 3×3×3 k-mesh, 530 bands, k·p interpolation between the k-points): 78 s on 16 vCPUs (AMD EPYC).", "r²SCAN single point with independent-particle optics (56 atoms, 3×3×3 k-mesh, 1 k-point for the optics, 73 empty bands): 56 s on 16 vCPUs (AMD EPYC).", "Together these used 82 vCPU-minutes."]}}